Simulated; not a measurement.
{"property": "binding energies and charge levels of a defect pair", "host": "monoclinic HfO₂", "formula": "HfO2", "space_group": "P2_1/c", "defect": "Nb on a site of Hf next to a vacancy of Hf", "symbol": "Nb_Hf–v_Hf", "method": "The defects' values and the gaps are calculated by DFT, and not measured. The main ones are the hybrid HSE06's, with PBE0's and r²SCAN's beside them where those were obtained. The program is the DFT code (and for some runs version 0.2.0), a plane-wave PAW code, at 420 eV, with one mean-value k-point in each supercell. In every functional the cell is held at r²SCAN's lattice, and the host's sites and the distances between them are r²SCAN's. At each charge r²SCAN relaxed many starts in the small cell (sites, bonds made or broken, spins and random moves), and the best of those in the main cell. HSE06 then relaxed the best few at the charges that might be stable, with further starts where a carrier might settle on one atom. PBE0, whose gap is wider, relaxed HSE06's lowest states again. Charged cells have Kumagai and Oba's correction (Phys. Rev. B 89, 195205), by our own code, with the static permittivity. Band edges are the perfect crystal's in the same functional, a hybrid's from a coarse mesh plus r²SCAN's change to a fine one, and they aren't shifted to the measured gap. As a check of the size, r²SCAN's lowest structures were relaxed again in the large cell. There is no spin–orbit coupling, dispersion term or vibrational energy. Each run's spin is collinear and fixed. Open shells with no net spin were tried only on dangling bonds in a covalent crystal, or where some moments had turned over by themselves. Holes on separate anions were mostly tried only with parallel spins, so their net spin is undecided.", "known_error": "Against 60 measured levels of pairs, most of them in Si and none a deep one in an oxide, this method's HSE06 missed by 0.09 eV on average and by at most 0.42, so close levels or spins may be in the wrong order, and 14 of the 60 came out metastable or at or beyond a band's edge. Against 18 measured binding energies HSE06 missed by 0.21 eV on average and by at most 0.74, nearly always binding too strongly. Other functionals' values weren't checked against measurements. Levels in wide-gap oxides and nitrides are probably less sure, since they move with the share of exact exchange. The large cell moved about 95% of r²SCAN's levels and bindings by 0.09 eV or less, though it tends to move a layered host's further. Searching 61 defects again, with three times the random moves, found a lower state in HSE06 for 5 of them, by 0.2 to 0.5 eV, and at 7 of 183 stable charges.", "definitions": "The two parts are nearest neighbours of their kinds of site, and an interstitial lies beside its partner or on an atom beside it. A binding energy is the separate parts' energy less the pair's, so it's positive where they attract. At a fixed charge the parts share it in the cheapest way that their counted states allow, which may leave a hole (h⁺) or an electron (e⁻) to the crystal. At a given Fermi level each has its own stable charge, and electrons come and go at that level. A neutral defect is the lowest of its neutral state and its charged ones with their carriers given to the crystal, at the band's edge or self-trapped. Each charge has the lowest sites, shape and spin that were found for it, so a level may join states on unlike sites. Levels are thermodynamic. Stable charges, structures and unlabelled values are HSE06's. A level at or just beyond an edge is of a localised state, and may lie inside the real gap, above all where HSE06's is too narrow. Another functional's values are for the same charges, from its own valence band, and may lie outside its own gap. They're left out where no such state was obtained in it, or its lowest isn't counted. A state isn't counted if a carrier has over 30% of its weight spread on the far half of the atoms, so shallow, hydrogen-like levels are missing, and such a donor or acceptor shows as charged across the gap. Nor is one in which the host breaks down at an extreme charge, by joining its anions with more holes than the parts bring or by further atoms leaving their sites, though most that have a milder charge's shape do count, as do most pairs with v_O at +2. Such states weren't searched in full. A state's energy is its cell's less the perfect cell's, with its electrons exchanged at the valence band's top and no reservoir for its atoms. Its nearest atoms are in Å from its middle. An atom's moment is the spin in its share of the cell, which can be a neighbour's dangling bond's. A small v is a vacancy.", "notes_with_values_in_HSE06_unless_they_name_another_method": ["Some of these results are doubtful; see the notes after them."], "band_gap_eV": {"HSE06": 5.69, "PBE0": 6.45, "r2SCAN": 4.59}, "binding_energies": {"at_fixed_charge": [{"reaction": "Nb_Hf(+1) + v_Hf(0) → Nb_Hf–v_Hf(+1)", "binding_eV": {"HSE06": 0.36, "PBE0": 0.36, "r2SCAN": 0.35}}, {"reaction": "Nb_Hf(+1) + v_Hf(-4) → Nb_Hf–v_Hf(-3)", "binding_eV": {"HSE06": 1.41, "PBE0": 1.42, "r2SCAN": 1.34, "r2SCAN_in_the_large_cell": 1.37}}, {"reaction": "Nb_Hf(0) + v_Hf(-4) → Nb_Hf–v_Hf(-4)", "binding_eV": {"HSE06": 0.42, "PBE0": 0.34, "r2SCAN": 0.41, "r2SCAN_in_the_large_cell": 0.34}}], "by_fermi_level_in_HSE06": [{"fermi_level": "the host's own trapped hole's", "reaction": "Nb_Hf(+1) + v_Hf(+1) + e⁻ → Nb_Hf–v_Hf(+1)", "binding_eV": {"HSE06": -0.29}}, {"fermi_level": "mid-gap", "reaction": "Nb_Hf(+1) + v_Hf(-4) → Nb_Hf–v_Hf(-3)", "binding_eV": {"HSE06": 1.41}}, {"fermi_level": "the conduction band's bottom", "reaction": "Nb_Hf(-1) + v_Hf(-4) → Nb_Hf–v_Hf(-4) + e⁻", "binding_eV": {"HSE06": -0.75}}], "between_neutral_defects_in_HSE06": {"binding_eV": {"HSE06": 2.23}, "with_their_carriers_in_the_crystal": []}, "further_apart_in_r2SCAN": {"charge": -3, "about": "Some pairings beyond nearest neighbours, on the nearest pair's kinds of site, each relaxed once at its spin, with no search. A negative energy means that it's bound more strongly.", "pairings": [{"sites_apart_Å": 4.54, "energy_above_the_nearest_pair_eV": {"r2SCAN": 0.75}}]}}, "stable_charges_in_HSE06": [1, -3, -4], "charge_transition_levels": [{"transition": "(+1/-3)", "above_valence_band_eV": {"HSE06": 1.79, "PBE0": 2.18, "r2SCAN": 0.97}, "below_conduction_band_in_HSE06_eV": 3.9}, {"transition": "(-3/-4)", "above_valence_band_eV": {"HSE06": 4.74, "PBE0": 5.2, "r2SCAN": 4.09, "r2SCAN_in_the_large_cell": 4.19}, "below_conduction_band_in_HSE06_eV": 0.95}], "levels_of_metastable_charges_between": [{"transition": "(+1/0)", "above_valence_band_eV": {"HSE06": 1.88, "r2SCAN": 1.02}, "below_conduction_band_in_HSE06_eV": 3.81}, {"transition": "(0/-1)", "above_valence_band_eV": {"HSE06": 1.96, "r2SCAN": 1.17}, "below_conduction_band_in_HSE06_eV": 3.73}, {"transition": "(-1/-2)", "above_valence_band_eV": {"HSE06": 1.69, "r2SCAN": 0.79}, "below_conduction_band_in_HSE06_eV": 3.99}, {"transition": "(-2/-3)", "above_valence_band_eV": {"HSE06": 1.64, "r2SCAN": 0.9}, "below_conduction_band_in_HSE06_eV": 4.05}], "levels_at_or_just_beyond_an_edge_in_HSE06": [{"transition": "(-4/-5)", "above_valence_band_eV": {"HSE06": 5.72, "PBE0": 6.03, "r2SCAN": 4.89, "r2SCAN_in_the_large_cell": 4.88}, "below_conduction_band_in_HSE06_eV": -0.03, "below_conduction_band_in_PBE0_eV": 0.42}], "parts_alone": {"Nb_Hf": {"stable_charges_in_HSE06": [1, 0, -1], "charge_transition_levels": [{"transition": "(+1/0)", "above_valence_band_eV": {"HSE06": 3.75, "PBE0": 4.13, "r2SCAN": 3.15, "r2SCAN_in_the_large_cell": 3.15}, "below_conduction_band_in_HSE06_eV": 1.94}, {"transition": "(0/-1)", "above_valence_band_eV": {"HSE06": 4.51, "PBE0": 4.9, "r2SCAN": 3.76, "r2SCAN_in_the_large_cell": 3.76}, "below_conduction_band_in_HSE06_eV": 1.17}]}, "v_Hf": {"stable_charges_in_HSE06": [1, 0, -1, -4], "charge_transition_levels": [{"transition": "(+1/0)", "above_valence_band_eV": {"HSE06": 0.75, "r2SCAN": -0.04}, "below_conduction_band_in_HSE06_eV": 4.94}, {"transition": "(0/-1)", "above_valence_band_eV": {"HSE06": 1.98, "PBE0": 2.36, "r2SCAN": 1.12, "r2SCAN_in_the_large_cell": 1.09}, "below_conduction_band_in_HSE06_eV": 3.71}, {"transition": "(-1/-4)", "above_valence_band_eV": {"HSE06": 2.08, "PBE0": 2.47, "r2SCAN": 1.25, "r2SCAN_in_the_large_cell": 1.24}, "below_conduction_band_in_HSE06_eV": 3.61}], "levels_of_metastable_charges_between": [{"transition": "(-1/-2)", "above_valence_band_eV": {"HSE06": 2.11, "PBE0": 2.49, "r2SCAN": 1.3, "r2SCAN_in_the_large_cell": 1.32}, "below_conduction_band_in_HSE06_eV": 3.58}, {"transition": "(-2/-3)", "above_valence_band_eV": {"HSE06": 2.25, "PBE0": 2.63, "r2SCAN": 1.29, "r2SCAN_in_the_large_cell": 1.26}, "below_conduction_band_in_HSE06_eV": 3.44}, {"transition": "(-3/-4)", "above_valence_band_eV": {"HSE06": 1.89, "PBE0": 2.28, "r2SCAN": 1.15, "r2SCAN_in_the_large_cell": 1.14}, "below_conduction_band_in_HSE06_eV": 3.8}]}}, "states": [{"method": "HSE06", "charge": 1, "stable_for_fermi_levels_eV": [0.0, 1.79], "net_spin_μB": 0, "structure": "One O lies 0.99 Å from a 7-fold site of Hf, with 2 O at 1.40 to 1.42 Å and 1 Hf at 2.69 Å. One Nb lies on a 7-fold site of Hf, with 7 O at 1.95 to 2.27 Å. A 3-fold site of O is empty, 1.68 Å from the O and 4.81 Å from the Nb. Those two atoms are 4.27 Å apart.", "energy_eV": {"HSE06": 26903.3}, "of_which_Kumagai_Oba_correction_eV": -0.332, "nearest_atoms": ["O 0.60 -0.76 1.08", "Nb -2.05 0.07 -2.16", "O 0.91 -1.85 0.27", "O 0.61 -1.20 2.44", "O -3.31 1.40 -1.52", "O -1.55 -1.45 -1.01", "O -1.06 1.12 -0.77", "O -3.73 -1.01 -2.49", "O -0.53 1.10 -3.19", "O -2.78 0.70 -4.04", "O 3.44 1.15 1.89", "Hf 2.72 2.37 0.27", "O -0.99 -1.46 -3.46", "Hf 2.25 -0.02 3.08", "O 1.83 1.43 -1.37", "O 0.99 1.46 3.62", "O 0.87 3.17 0.18", "O 3.27 -1.51 1.79", "O -1.99 -1.65 1.95"], "next_state_found": {"method": "HSE06", "higher_by_eV": {"HSE06": 0.56}, "net_spin_μB": 2, "structure": "One O lies between the sites, with 1 O at 1.19 Å. One Nb lies on a 7-fold site of Hf, with 7 O at 1.94 to 2.31 Å. A 7-fold site of Hf is empty, 1.04 Å from the O and 3.51 Å from the Nb. A 3-fold site of O is empty, 1.39 Å from the O and 4.82 Å from the Nb. The two empty sites are 2.05 Å apart. Those two atoms are 3.86 Å apart. Its largest moments, in μB, are 1.07 on O and 0.79 on O."}}, {"method": "HSE06", "charge": 0, "stable_for_fermi_levels_eV": null, "net_spin_μB": 1, "structure": "One O lies between the sites, with 1 O at 1.30 Å and 1 Hf at 2.79 Å. One Nb lies on a 7-fold site of Hf, with 7 O at 1.95 to 2.28 Å. A 7-fold site of Hf is empty, 1.34 Å from the O and 3.51 Å from the Nb. A 3-fold site of O is empty, 1.35 Å from the O and 4.83 Å from the Nb. The two empty sites are 2.05 Å apart. Those two atoms are 4.12 Å apart. Its largest moments, in μB, are 0.65 on O and 0.30 on O.", "energy_eV": {"HSE06": 26905.176}, "of_which_Kumagai_Oba_correction_eV": 0}, {"method": "HSE06", "charge": -1, "stable_for_fermi_levels_eV": null, "net_spin_μB": 0, "structure": "One O lies between the sites, with 1 O at 1.42 Å and 2 Hf at 2.22 to 2.44 Å. One Nb lies on a 7-fold site of Hf, with 7 O at 1.85 to 2.24 Å. A 7-fold site of Hf is empty, 2.13 Å from the O and 3.28 Å from the Nb. A 3-fold site of O is empty, 1.36 Å from the O and 3.70 Å from the Nb. The two empty sites are 2.04 Å apart. Those two atoms are 3.07 Å apart.", "energy_eV": {"HSE06": 26907.134}, "of_which_Kumagai_Oba_correction_eV": 0.481}, {"method": "HSE06", "charge": -2, "stable_for_fermi_levels_eV": null, "net_spin_μB": 1, "structure": "One Nb lies on a 7-fold site of Hf, with 7 O at 1.79 to 2.41 Å. A 7-fold site of Hf is empty, 3.09 Å from the Nb. Its largest moments, in μB, are 0.89 on O.", "energy_eV": {"HSE06": 26908.829}, "of_which_Kumagai_Oba_correction_eV": 1.173}, {"method": "HSE06", "charge": -3, "stable_for_fermi_levels_eV": [1.79, 4.74], "net_spin_μB": 0, "structure": "One Nb lies on a 7-fold site of Hf, with 7 O at 1.79 to 2.41 Å. A 7-fold site of Hf is empty, 3.07 Å from the Nb.", "energy_eV": {"HSE06": 26910.466}, "of_which_Kumagai_Oba_correction_eV": 2.04, "nearest_atoms": ["Nb 1.13 -0.22 1.02", "O -0.29 0.87 1.11", "O 0.73 -0.85 -0.65", "O 0.16 -1.71 1.84", "O 0.03 1.87 -1.73", "O 2.41 1.31 -0.03", "O 2.00 1.24 2.55", "O 2.99 -1.34 0.17", "O -1.87 -1.36 -2.59", "O -2.83 1.46 0.13", "O 2.44 -1.25 2.76", "O -2.35 -1.46 0.24", "O -2.42 1.39 -2.80"], "next_state_found": {"method": "HSE06", "higher_by_eV": {"HSE06": 0.12}, "net_spin_μB": 0, "structure": "One Nb lies on a 7-fold site of Hf, with 7 O at 1.77 to 2.35 Å. A 7-fold site of Hf is empty, 3.84 Å from the Nb."}}, {"method": "HSE06", "charge": -4, "stable_for_fermi_levels_eV": [4.74, 5.69], "net_spin_μB": 1, "structure": "One Nb lies on a 7-fold site of Hf, with 7 O at 1.80 to 2.40 Å. A 7-fold site of Hf is empty, 3.82 Å from the Nb. Its largest moments, in μB, are 0.77 on Nb.", "energy_eV": {"HSE06": 26915.206}, "of_which_Kumagai_Oba_correction_eV": 2.964, "nearest_atoms": ["Nb -1.41 1.27 0.25", "O 0.13 0.35 0.50", "O -0.35 2.89 -0.52", "O -0.70 2.07 2.10", "O -0.45 -2.38 -0.53", "O -2.16 -0.14 -1.26", "O -3.04 2.43 1.18", "O -2.59 -0.25 1.38", "O 0.71 -0.61 -2.40", "O 2.15 -2.86 1.32", "O -2.67 2.39 -1.46", "O 2.64 -2.97 -1.51", "O 3.19 -0.02 -1.39", "O 2.65 -0.10 1.52"], "next_state_found": {"method": "HSE06", "higher_by_eV": {"HSE06": 0.15}, "net_spin_μB": 1, "structure": "One Nb lies on a 7-fold site of Hf, with 7 O at 1.86 to 2.37 Å. A 7-fold site of Hf is empty, 3.13 Å from the Nb. Its largest moments, in μB, are 0.73 on Nb."}}, {"method": "HSE06", "charge": -5, "stable_for_fermi_levels_eV": null, "net_spin_μB": 2, "structure": "One Nb lies on a 7-fold site of Hf, with 7 O at 2.00 to 2.35 Å. A 7-fold site of Hf is empty, 3.29 Å from the Nb. Its largest moments, in μB, are 1.43 on Nb.", "energy_eV": {"HSE06": 26920.924}, "of_which_Kumagai_Oba_correction_eV": 4.208}, {"method": "HSE06", "charge": -6, "stable_for_fermi_levels_eV": null, "net_spin_μB": 1, "structure": "One Nb lies on a 7-fold site of Hf, with 7 O at 2.12 to 2.31 Å. A 7-fold site of Hf is empty, 4.21 Å from the Nb. Its largest moments, in μB, are 0.97 on Nb.", "energy_eV": {"HSE06": 26927.278}, "of_which_Kumagai_Oba_correction_eV": 5.422}, {"method": "HSE06", "charge": -7, "stable_for_fermi_levels_eV": null, "net_spin_μB": 0, "structure": "One Nb lies 0.42 Å from a 7-fold site of Hf, with 7 O at 2.06 to 2.47 Å and 1 Hf at 2.79 Å. A 7-fold site of Hf is empty, 4.41 Å from the Nb.", "energy_eV": {"HSE06": 26933.783}, "of_which_Kumagai_Oba_correction_eV": 6.829}], "search": {"charges_tried": [-7, -6, -5, -4, -3, -2, -1, 0, 1, 2, 3], "r2SCAN_relaxations_in_the_small_cell": 756, "r2SCAN_relaxations_in_the_main_cell": 96, "HSE06_relaxations": 84}, "host_crystal": {"lattice": "relaxed in r²SCAN", "primitive_cell_Å": ["5.1140 0.0000 -0.0063", "0.0000 5.1815 0.0000", "-0.8642 0.0000 5.2243"], "atoms_Å": ["Hf 0.8923 0.2168 1.5230", "Hf 3.3574 4.9648 3.6950", "Hf 3.7896 2.8075 1.0828", "Hf 0.4602 2.3740 4.1351", "O -0.1845 3.8465 2.7241", "O 4.4343 1.3350 2.4938", "O 4.0022 1.2557 5.1060", "O 0.2476 3.9258 0.1120", "O 1.6318 0.8613 3.4243", "O 2.6180 4.3202 1.7937", "O 2.1859 3.4521 4.4058", "O 2.0639 1.7294 0.8121"], "static_permittivity_in_r2SCAN_xx_yy_zz": [19.8, 18.3, 15.0], "supercells": {"small": {"atoms": 96, "nearest_image_Å": 10.6}, "main": {"atoms": 144, "nearest_image_Å": 12.4, "matrix": [[-1, 2, -1], [1, 2, 1], [2, -1, -1]], "k_point": [0.23, -0.23, -0.208]}, "large": {"atoms": 288, "nearest_image_Å": 15.9}}}, "notes_on_the_results": {"notes_with_values_in_HSE06_unless_they_name_another_method": ["Nb_Hf–v_Hf(+1) has more of the host's atoms off their sites than at -3, so its further carriers may be held by the rearranged host as much as by the defect.", "Nb_Hf–v_Hf(0) has more of the host's atoms off their sites than at -3, so its further carriers may be held by the rearranged host as much as by the defect.", "Nb_Hf–v_Hf(-4) has a charge correction of 3.0 eV, so its energy is less sure.", "Nb_Hf–v_Hf(-5) has a charge correction of 4.2 eV, so its energy is less sure.", "In HSE06, for Fermi levels from 0.59 to 0.66 eV, the atoms of Nb_Hf–v_Hf are lowest at the charge +2, by up to 0.07 eV, with an atom on or near another's site. That is taken as another defect and isn't counted, so the charges that are given as stable there are only metastable. There: One O lies 0.81 Å from a 7-fold site of Hf, with 2 O at 1.28 to 1.36 Å. One Nb lies on a 7-fold site of Hf, with 7 O at 1.95 to 2.29 Å. A 3-fold site of O is empty, 1.85 Å from the O and 4.80 Å from the Nb. Those two atoms are 4.11 Å apart. Its largest moments, in μB, are 0.44 on O, 0.40 on O and 0.10 on O.", "Nb_Hf–v_Hf(+2) has a state in which atoms of the host have joined or left their sites to take the further holes, which isn't counted. It would lie under the less positive charges for a Fermi level below 0.49 eV.", "Nb_Hf–v_Hf(+3) has a state in which atoms of the host have joined or left their sites to take the further holes, which isn't counted. It would lie under the less positive charges for a Fermi level below 0.62 eV.", "v_Hf(+1) is metastable: in r²SCAN the same atoms are 0.15 eV lower as another defect, which isn't counted and wasn't itself searched. There: One O lies 0.82 Å from a 7-fold site of Hf, with 2 O at 1.31 to 1.41 Å. A 3-fold site of O is empty, 1.85 Å from the O. Its largest moments, in μB, are 0.39 on O and 0.38 on O.", "v_Hf(+1) has more of the host's atoms off their sites than at -4, so its further carriers may be held by the rearranged host as much as by the defect.", "v_Hf(+1) wasn't searched in full, and its shape wasn't carried to further charges or to pairs, so a pair's binding against it may be too weak.", "v_Hf(0) has more of the host's atoms off their sites than at -4, so its further carriers may be held by the rearranged host as much as by the defect.", "v_Hf(-1) has more of the host's atoms off their sites than at -4, so its further carriers may be held by the rearranged host as much as by the defect.", "v_Hf(-4) has a charge correction of 2.8 eV, so its energy is less sure.", "v_Hf(+2) has a state in which atoms of the host have joined or left their sites to take the further holes, which isn't counted. It would lie under the less positive charges for a Fermi level below 0.83 eV.", "In HSE06 the host traps a hole by itself, 0.10 eV from the band's edge, so a further one that a defect holds no more than 0.05 eV deeper isn't counted."]}, "run_times": ["search of many r²SCAN relaxations, four at a time, in the small cell, 17 runs (95 to 96 atoms): 1,772 to 11,410 s each on 16 vCPUs (AMD EPYC).", "r²SCAN relaxation, in the main cell, 98 runs: 79 to 885 s each on 8 vCPUs (AMD EPYC, Intel Xeon).", "HSE06 band edges, in the primitive cell (12 atoms): 17 s on 32 vCPUs (AMD EPYC).", "r²SCAN band edges, in the primitive cell, 2 runs (12 atoms): 8 to 42 s each on 32 vCPUs (AMD EPYC).", "HSE06 relaxation, in the main cell, 85 runs: 7 to 48 s each on one H100.", "r²SCAN relaxation, in the large cell: 94 s on 32 vCPUs (AMD EPYC).", "r²SCAN relaxation, in the large cell, 4 runs: 8 to 14 s each on one H100.", "PBE0 relaxation, in the main cell, 5 runs: 6 to 12 s each on one H100.", "PBE0 band edges, in the primitive cell (12 atoms): 15 s on 32 vCPUs (AMD EPYC)."]}